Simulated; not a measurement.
{"formula": "Cu2CdSiSe3S", "space_group": "Cm", "property": "self-trapping of a carrier as a small polaron", "of": {"carrier": "hole"}, "method": {"name": "r²SCAN supercell at one k-point, searched from several distortions in PBEsol, with the carrier's self-interaction avoided by taking its energy from an orbital of the distorted, neutral cell and its forces from a run with a twentieth of it", "program": "VASP 6.6.1, with our DFT code for the permittivities", "known_error": "In 34 cases in oxides and halides, of which only three were free holes, it agreed with measurement on whether a carrier traps itself."}, "notes": ["A starting distortion around a single atom was calculated for Cu, Se and S, and for no other element.", "Only a few of the crystal's bonds and sites were distorted, so a trap elsewhere isn't ruled out.", "The remaining notes are on the crystal's structure and ground state.", "r²SCAN puts Cu's and Ag's filled d levels too high, so such a compound's gap is typically 0.6 to 1.1 eV too narrow, and can close."], "values": {"trapping_energy_eV": 0.0}, "structure": {"cell": {"a": 7.996, "b": 8.022, "c": 6.658, "beta": 126.3}, "sites": [["Cu", "4b", 0, 0.2357, 0], ["Cd", "2a", 0.4883, 0, 0.4791], ["Si", "2a", 0.9994, 0, 0.4806], ["Se", "2a", 0.6423, 0, 0.2172], ["Se", "4b", 0.1274, 0.2235, 0.7484], ["S", "2a", 0.0897, 0, 0.2321]], "relaxed_in": "r²SCAN", "starting_structure": "a calculated one from the Open Quantum Materials Database"}, "ground_state": {"method": "r²SCAN", "program": "our DFT code", "energy_above_hull_meV_per_atom": 7, "magnetic_order": "none"}, "notes_on_the_results": {"notes": ["The supercell has 48 atoms, and its images lie 10.4 Å apart. In that cell, at one mean-value k-point, away from Γ, VASP relaxed seven starting distortions with PBEsol, in which none bound the hole, and then the likeliest of them with r²SCAN. In r²SCAN, at that k-point, the undistorted cell's highest filled orbital is 68% on Cu, 22% on Se and 8% on S, counting only what lies within spheres about the atoms.", "No self-trapped hole was found. From the likeliest starting structure it spread too far to count as localised in both functionals, even when the forces that it exerts on the atoms were artificially increased. So the trapping energy is given as 0. A large polaron, wider than the cell, isn't ruled out."]}, "run_times": {"this_property": ["Our DFT code, r²SCAN single point (8 atoms, 60 k-points): 9 s on 4 vCPUs (AMD EPYC).", "Our DFT code, r²SCAN DFPT Γ-point phonons, permittivity and Born charges with their ground state (8 atoms, 128 k-points, 432-point k-mesh for the density and further k-points of its own for the field's response): 2.2 min on 16 vCPUs (AMD EPYC)."]}}